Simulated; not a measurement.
{"formula": "Mg2Sn3O8", "space_group": "C2/m", "property": "Bader charges", "method": {"name": "r²SCAN, with Bader's analysis of the density", "program": "our DFT code", "known_error": "In our tests on over 100 crystals, our DFT code's and VASP's mean charges of an element differed by 0.01 e in the median, and by about 0.3 e at most, in perchlorates, where our DFT code's match a calculation with all the electrons."}, "notes": ["Sites are numbered by element in the order of the structure's list, and are given only where an element's atoms differ by 0.05 e or more.", "A Bader charge is not an oxidation state: in a salt it's usually smaller, and in an alloy it also counts how the atoms share the space.", "Our own script averages the atoms' charges, and gives any maximum of the density on a bond between two like atoms of a non-metal or metalloid to those atoms.", "The values leave out spin–orbit coupling.", "The remaining notes are on the crystal's structure and ground state.", "The gap in r²SCAN is typically 20 to 30% too narrow, by our tests."], "values": {"mean_charges_e": {"Mg": 1.77, "Sn": 2.53, "O": -1.39}, "charges_of_unlike_sites_e": {"O1": -1.3, "O2": -1.38, "O3": -1.44}, "mean_basin_volumes_Å3": {"Mg": 5.4, "Sn": 10.0, "O": 15.1}}, "structure": {"cell": {"a": 10.017, "b": 6.127, "c": 5.353, "beta": 100.27}, "sites": [["Mg", "4i", 0.2951, 0, 0.9226], ["Sn", "2a", 0, 0, 0], ["Sn", "4h", 0, 0.2576, 0.5], ["O", "4i", 0.1046, 0, 0.364], ["O", "4i", 0.3946, 0, 0.6333], ["O", "8j", 0.124, 0.2271, 0.8625]], "relaxed_in": "r²SCAN", "starting_structure": "a calculated one from the Materials Project"}, "ground_state": {"method": "r²SCAN", "program": "our DFT code", "energy_above_hull_meV_per_atom": 90, "magnetic_order": "none"}, "notes_on_the_results": {"notes": ["The remaining notes are on the crystal's structure and ground state.", "Another structure of this formula, one from the Materials Project in space group P6_3mc, lies 24 meV per atom below the crystal."]}, "run_times": {"this_property": ["Our DFT code, r²SCAN single point with Bader charges (13 atoms, 240 k-points): 19 s on 4 vCPUs (AMD EPYC)."]}}